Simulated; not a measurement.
{"formula": "BaUO4", "space_group": "Pbcm", "property": "electronic permittivity and Born charges", "method": {"name": "HSE06 perturbation theory, with the ions held, on the structure from r²SCAN", "program": "dft", "known_error": "In our tests of HSE06 on 19 crystals without moments, the electronic permittivity was typically 2% from the measured one, and at worst 35% too low, but no tested crystal had Pa or a heavier actinide."}, "notes": ["The indices and the reflectance, at normal incidence, hold well below the gap and above the vibrations, and the polarisability is by Clausius and Mossotti's relation. A single permittivity is a mean over directions, and the single index and the reflectance follow from the mean electronic permittivity. The principal indices are listed lowest first, and the birefringence is their spread.", "Tensors have x along a and y in the plane of a and b, and a Born tensor is that of the atom at its site's listed position, with a row for each direction of the field. An element's sites are numbered in the structure's order.", "The structure's stability wasn't tested in HSE06.", "The values leave out spin–orbit coupling.", "The remaining notes are on the crystal's structure and ground state.", "Where empty 5f levels set the gap, that in r²SCAN can be far narrower than a hybrid functional's, and we haven't tested it against measurement.", "With spin–orbit coupling a gap in r²SCAN is usually too narrow, so it needn't be nearer the real one than the gap without."], "structure": {"cell": {"a": 5.795, "b": 8.146, "c": 8.249}, "sites": [["Ba", "4d", 0.4798, 0.1963, 0.25], ["U", "4a", 0, 0, 0], ["O", "4c", 0.1497, 0.25, 0], ["O", "4d", 0.1205, 0.527, 0.25], ["O", "8e", 0.2944, 0.5756, 0.5697]], "relaxed_in": "r²SCAN", "starting_structure": "a calculated one from the Materials Project"}, "values": {"electronic_permittivity": 4.01, "refractive_index": 2.0, "principal_refractive_indices": [1.963, 2.01, 2.031], "birefringence": 0.069, "reflectance_below_the_gap": 0.111, "electronic_polarisability_Å3_per_formula_unit": 11.6, "electronic_permittivity_tensor": [[3.85, 0, 0], [0, 4.04, 0], [0, 0, 4.13]], "born_charges_e": [{"site": "Ba", "mean": 2.91, "tensor": [[3.44, 0.44, 0], [0.01, 2.61, 0], [0, 0, 2.7]]}, {"site": "U", "mean": 6.13, "tensor": [[5.55, -0.17, 0.38], [0.49, 6.27, -0.09], [-0.19, -0.02, 6.57]]}, {"site": "O1", "mean": -2.56, "tensor": [[-1.64, 0, 0], [0, -4.74, 0.08], [0, 0.04, -1.31]]}, {"site": "O2", "mean": -2.58, "tensor": [[-1.52, -0.15, 0], [-0.19, -1.15, 0], [0, 0, -5.07]]}, {"site": "O3", "mean": -1.95, "tensor": [[-2.92, -0.66, -0.77], [-0.75, -1.49, -0.17], [-0.85, -0.25, -1.45]]}]}, "ground_state": {"method": "r²SCAN", "program": "dft", "energy_above_hull_meV_per_atom": 0, "magnetic_order": "none"}, "run_times": {"this_property": ["HSE06 single point (24 atoms, 3×3×3 k-mesh): 1.8 min on 16 vCPUs (Intel Xeon).", "HSE06 DFPT permittivity and Born charges with their ground state (24 atoms, 3×3×3 k-mesh): 14 min on 32 vCPUs (Intel Xeon).", "Together these used 8.2 vCPU-hours."]}}